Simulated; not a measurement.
{"formula": "NbNiSb", "space_group": "Pnma", "property": "relaxed structure and formation energy", "method": {"name": "r²SCAN", "program": "dft", "known_error": "On compounds other than oxides and halides in our tests, it missed measured formation enthalpies by 0.06 eV per atom and volumes by 1.6% on average. Its competing phases and elements may have used any of our builds. Put on one zero, their energies agreed within 0.13 meV per atom in nine of ten, but about one magnetic run in fifty ended in another state."}, "notes": ["A learned potential took the relaxation's first steps, and DFT finished it. No distortion of lower symmetry was looked for, except any that an order of spins or orbitals brings, so the crystal may be unstable against one.", "The values with spin–orbit coupling rest on a further run, with no atom moved. All the others leave it out.", "The hull is built from a list of measured and predicted phases of these elements, in the same method. Most of those were relaxed by a learned potential and then loosely by DFT, which in a few left the potential's cell as it was.", "In our tests the cohesive energies of 22 transition metals missed by 0.4 eV per atom on average, and a compound carries its elements' errors in proportion.", "The states at the Fermi level are averaged over about 0.1 eV.", "The formation energy is relative to bcc Nb, ferromagnetic fcc Ni and rhombohedral Sb.", "Our list of phases has no other structure of this formula, so none was compared."], "structure": {"cell": {"a": 6.644, "b": 3.849, "c": 7.763}, "sites": [["Nb", "4c", 0.0032, 0.25, 0.1575], ["Ni", "4c", 0.1948, 0.25, 0.5984], ["Sb", "4c", 0.3145, 0.25, 0.8979]], "relaxed_in": "r²SCAN", "before_relaxation": {"source": "a calculated one from the Alexandria database", "space_group": "Pnma", "cell": {"a": 6.647, "b": 3.921, "c": 7.773}, "sites": [["Nb", "4c", 0.0029, 0.25, 0.1614], ["Ni", "4c", 0.1963, 0.25, 0.5969], ["Sb", "4c", 0.3129, 0.25, 0.8993]]}}, "values": {"formation_energy_eV_per_atom": -0.271, "energy_above_hull_meV_per_atom": 90, "cohesive_energy_eV_per_atom": 4.81, "band_gap_eV": 0.0, "states_at_fermi_level_per_eV_per_atom": 0.12, "unenhanced_sommerfeld_coefficient_mJ_per_K2_per_mol_of_atoms": 0.28, "density_g_per_cm3": 9.15, "volume_Å3_per_atom": 16.54, "magnetic_order": "none", "formation_energy_with_spin_orbit_eV_per_atom": -0.268, "band_gap_with_spin_orbit_eV": 0.0, "states_at_fermi_level_with_spin_orbit_per_eV_per_atom": 0.11, "dimensions_of_bonding": 3, "is_polar": false, "nearest_neighbours_Å": {"Ni–Sb": 2.46, "Nb–Ni": 2.82}, "neighbours": {"Nb": "5 Ni (2 at 2.82, 1 at 2.85 and 2 at 3.00 Å), 5 Sb (3 at 2.89 and 2 at 2.94 Å) and 2 Nb at 3.11 Å", "Ni": "4 Sb (1 at 2.46, 2 at 2.48 and 1 at 2.53 Å) and 5 Nb (2 at 2.82, 1 at 2.85 and 2 at 3.00 Å)", "Sb": "4 Ni (1 at 2.46, 2 at 2.48 and 1 at 2.53 Å) and 5 Nb (3 at 2.89 and 2 at 2.94 Å)"}, "shortest_distances_of_other_pairs_Å": {"Sb–Sb": 3.51, "Ni–Ni": 3.57}, "lowest_mixture_of_other_formulas": [{"formula": "Nb3Ni5Sb5", "space_group": "C2", "share_of_atoms": 0.74, "formation_energy_eV_per_atom": -0.367, "structure_is_from": "OQMD"}, {"formula": "Nb3Sb", "space_group": "Pm-3n", "share_of_atoms": 0.195, "formation_energy_eV_per_atom": -0.364, "structure_is_from": "the Materials Project"}, {"formula": "NbNi3", "space_group": "Pmmn", "share_of_atoms": 0.065, "formation_energy_eV_per_atom": -0.281, "structure_is_from": "the Materials Project"}], "energy_above_that_mixture_meV_per_atom": 90}, "notes_on_the_results": {"notes": ["The relaxed crystal is itself among the listed phases, one built by analogy with a form of NbNiAs.", "No lower state came from starting with parallel spins.", "It has no gap, as the valence and conduction bands overlap, by at least 0.27 eV.", "With spin–orbit coupling it has no gap, as the valence and conduction bands overlap by at least 0.23 eV. Without it there is none, as they overlap by at least 0.27 eV. The two overlaps come from different k-points, so a change in them needn't all be the coupling's."]}, "run_times": {"relaxation_and_ground_state": ["The learned potential PET-OMat, first guess at the structure, which DFT may not use (12 atoms): 7 s on 4 vCPUs (AMD EPYC).", "r²SCAN single point, 4 runs (12 atoms): from 24 s (168 k-points, light settings) to 46 s (168 k-points, spin-polarised, light settings) on 4 vCPUs (Intel Xeon), summing to 2.5 min.", "r²SCAN single point (12 atoms, 480 k-points): 10 s on 16 vCPUs (AMD EPYC).", "r²SCAN relaxation, 2 runs (12 atoms): 10 s (200 k-points, 6 steps) and 15 s (480 k-points, 4 steps) on 16 vCPUs (AMD EPYC).", "r²SCAN single point with band energies, 3 runs (12 atoms, 250 k-points): from 6 s (bands at 46 k-points) to 24 s (bands at 204 k-points) on 16 vCPUs, summing to 50 s.", "r²SCAN single point with band energies (12 atoms, 250 k-points, bands at 39 k-points): 31 s on 4 vCPUs (Intel Xeon).", "r²SCAN single point with density of states (12 atoms, 108 k-points, 864-point k-mesh for the density of states): 16 s on 16 vCPUs (Intel Xeon).", "r²SCAN+SOC single point with density of states (12 atoms, 108 k-points, 864-point k-mesh for the density of states): 25 s on 16 vCPUs (AMD EPYC).", "r²SCAN+SOC single point with band energies (12 atoms, 108 k-points, bands at 16 k-points): 12 s on 16 vCPUs (AMD EPYC).", "Together these used 49 vCPU-minutes."]}}